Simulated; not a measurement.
{"formula": "KHoS2", "space_group": "R-3m", "property": "band gap's change with temperature", "method": {"name": "the non-adiabatic theory of Allen, Heine and Cardona, with r²SCAN's electrons and harmonic phonons from displaced atoms in a supercell", "program": "VASP 6.6.1, with our DFT code for the Born charges, the electronic permittivity and the expansion's effect on the gap; UPET 0.3.1 for the learned potentials; phonopy 4.13.0 to test the phonons; and our own scripts for the force constants, the longest polar waves, Fröhlich's estimate and the expansion", "known_error": "In our tests on tetrahedral group IV, III–V and II–VI semiconductors, 12 slopes near 300 K were typically 12% off measurement, mostly too gentle, and 15 zero-point shifts 40% off (most against the values in Miglio et al., arXiv:2011.12765), mostly too large in size, but other crystals may err far more: in LiH the method missed nearly all of the gap's measured fall from 0 to 300 K."}, "notes": ["Each shift, and each change of the cell, is from the static crystal, whose atoms are at rest. A band edge's shift is positive upward in energy. The edges' wave vectors are the ground state's, and a real or warm crystal may order its valleys otherwise. Excitons, spin–orbit coupling and the phonons' anharmonicity are left out.", "The thermal expansion is by the quasi-harmonic approximation to first order, in the learned potential PET-OMat, on a structure that the potential relaxed and DFT didn't. Its strains are put on the cell that is given, and DFT gives their effect on the gap.", "Such potentials' expansions are typically 10 to 20% off measurement, and sometimes far more, and they often err on which axis expands more.", "Of the learned potentials that we use for expansion, no other suits all its elements, to check it by.", "The phonons were calculated in one supercell, of 108 atoms and with one wave vector for its electrons, and interpolated to a mesh of 24×24×24, with a correction for longer polar waves.", "A broadening of the levels by 20 meV leaves the polar phonons' part of the slope unsure by about 20%, and usually too steep.", "Those runs hold the 4f electrons of Ho in the core.", "The vibrations are calculated without rVV10, in the cell that was relaxed with it.", "Fröhlich's binding, αħω, is what the field of the polar phonons alone would give a carrier at its band edge, and is only for comparison. Its mass is the square of the mean of √m over directions and over the edge's bands, a polar phonon's energy from the edge.", "A band edge's k is in the reciprocal vectors of the cell that is given.", "The remaining notes are on the crystal's structure and ground state.", "Ho is calculated as trivalent, with its 4f electrons held in the core, so their moment and levels are left out. Its PAW file is pslibrary's, regenerated with an added f projector that was set by agreement with VASP.", "The gap in r²SCAN+rVV10 is usually too narrow, but the 4f levels that are left out, above all Pr's and Tb's, can really lie inside a wide gap, and make the real one narrower still."], "caution": "Some of these results are doubtful; see the notes after them.", "structure": {"cell": {"a": 3.996, "c": 21.785}, "sites": [["K", "3a", 0, 0, 0], ["Ho", "3b", 0, 0, 0.5], ["S", "6c", 0, 0, 0.2344]], "relaxed_in": "r²SCAN+rVV10", "starting_structure": "a measured one from the Crystallography Open Database"}, "values": {"slope_at_300_K_meV_per_K": null, "zero_point_shift_meV": null, "shift_at_300_K_meV": null, "change_from_0_to_300_K_meV": null, "band_gap_at_300_K_in_r²SCAN+rVV10_eV": null, "by_vibrations_at_a_fixed_lattice": {"slope_at_300_K_meV_per_K": -0.43, "zero_point_shift_meV": -161, "shift_at_300_K_meV": -236}, "valence_edge_at_a_fixed_lattice": {"at": "Γ", "slope_at_300_K_meV_per_K": 0.26, "zero_point_shift_meV": 91, "shift_at_300_K_meV": 138}, "conduction_edge_at_a_fixed_lattice": {"at": "the zone-boundary point k = (0, 0.5, 1)", "slope_at_300_K_meV_per_K": -0.17, "zero_point_shift_meV": -70, "shift_at_300_K_meV": -99}, "frohlich_coupling": {"hole": 2.3, "electron": 2.0}, "frohlich_binding_meV": {"hole": 82, "electron": 71}, "frohlich_mass_m_e": {"hole": 0.81, "electron": 0.6}, "mean_electronic_permittivity": 4.5, "mean_static_permittivity": 11.2, "mean_polar_phonon_meV": 36, "mean_phonon_meV": 21, "rms_displacement_along_one_axis_pm": {"S": {"0 K": 5.1, "300 K": 9.1}, "K": {"0 K": 5.9, "300 K": 11.8}, "Ho": {"0 K": 3.4, "300 K": 8.6}}}, "ground_state": {"method": "r²SCAN+rVV10", "program": "our DFT code", "energy_above_hull_meV_per_atom": 0, "band_gap_eV": 2.64, "magnetic_order_without_4f_moments": "none"}, "notes_on_the_results": {"notes": ["The expansion changes the volume by +0.61% at 0 K and +1.74% at 300 K, by which temperature it has changed a by +0.43% and c by +0.86%.", "That would move the gap by +13 meV at 0 K and +34 meV at 300 K, with a slope of +0.097 meV/K.", "With that expansion the gap's shifts at 0 and 300 K would be −148 and −202 meV, with a slope of −0.334 meV/K. Those totals are too unsure to be among the values, and the shifts at a fixed lattice aren't those of a real crystal.", "Halving that mesh moves the shifts at 0 and 300 K by 21 and 7 meV, and the slope by 0.09 meV/K, so they are rough.", "In VASP's runs for the vibrations, the gap between the wave vectors of the ground state's edges is 2.70 eV before any shift.", "The remaining notes are on the crystal's structure and ground state.", "Learned potentials relaxed some other structures of this formula and put them higher, and DFT didn't calculate them, so one may still be lower."]}, "run_times": {"this_property": ["Our DFT code, r²SCAN single point (4 atoms, 108 k-points): 4 s on 4 vCPUs (AMD EPYC).", "Our DFT code, r²SCAN DFPT permittivity and Born charges with their ground state (4 atoms, 108 k-points, 256-point k-mesh for the field's response in a reduced basis, 400-point k-mesh for the sum of the electric susceptibility): 77 s on 4 vCPUs (AMD EPYC).", "The learned potential PET-OMat, relaxation, and quasi-harmonic phonons in supercells (4-atom unit cell): 31 s on 4 vCPUs (AMD EPYC).", "Our DFT code, r²SCAN+rVV10 single point, 4 runs (4 atoms, 400 k-points): 7 s each on 4 vCPUs (AMD EPYC), summing to 28 s.", "Our DFT code, r²SCAN+rVV10 single point with band energies, 4 runs (4 atoms): from 6 s (108 k-points, bands at 46 k-points) to 6 s (100 k-points, bands at 39 k-points) on 4 vCPUs (AMD EPYC), summing to 24 s."]}}